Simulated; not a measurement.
{"formula": "Mg4Te3S", "space_group": "Pmn2_1", "property": "lattice thermal conductivity", "of": {"temperature_K": 300}, "method": {"name": "the phonons' Boltzmann equation with three-phonon, four-phonon and isotope scattering, and wave-like tunnelling between branches, on forces from r²SCAN+rVV10", "program": "The DFT code, phono3py 4.13 and FourPhonon 1.3, with our own scripts for the force constants", "known_error": "In our test of r²SCAN near 300 K on 44 crystals that are bonded in three dimensions, it lay typically 13% above single crystals' measured values and 50% above polycrystals', and one in ten was off by a factor of 2."}, "notes": ["Te and S are ordered here on sites with like surroundings, over which a real sample may mix them at random. The conductivity is the ordered model's. Scattering by disorder is left out, so the disordered alloy's may be several times lower, above all where it mixes unlike masses.", "The conductivity is a mean over directions, for the perfect lattice as it is at 0 K, whether or not that survives to this temperature.", "The force constants were fitted to the forces in 86 randomly displaced supercells, with Born charges found by perturbation theory with r²SCAN.", "The strongest bonds set the cubic forces' share, which says little of a loosely held atom.", "The carriers' medians are weighted by the heat that each mode carries, and that of the free path needn't be the product of the other two. These medians follow whichever modes still carry the heat, so more scattering can raise them.", "Branches are counted from the lowest at each wavevector.", "The phonons' mesh has 441 wavevectors, and a listed mode's share of the heat is that of all its equivalent wavevectors together. The modes nearest Γ also stand for the longer waves that the mesh misses, so their shares, and those of the lowest frequencies, depend on the mesh. The four-phonon rates are sampled at random, so the lifetime and share of a mode that is scattered mostly that way can be far off.", "Tunnelling between branches is in the conductivity, and is left out of the shares of the heat and of the medians.", "The grains' walls are taken to scatter every phonon. The values by axis within one grain have the bulk crystal's tunnelling.", "An element's sites are numbered in the order in which the structure lists them.", "Wavevectors q are in the reciprocal axes of the conventional cell.", "The values leave out spin–orbit coupling.", "The remaining notes are on the crystal's structure and ground state.", "The gap in r²SCAN+rVV10 is typically 20 to 30% too narrow, by our tests.", "With spin–orbit coupling a gap in r²SCAN+rVV10 is usually too narrow, so it needn't be nearer the real one than the gap without."], "caution": "The crystal's structure or ground state is in some doubt; see the notes after the results.", "values": {"conductivity_W_per_m_K": 6.6, "conductivity_by_axis_W_per_m_K": {"a": 6.5, "b": 5.9, "c": 7.4}, "isotopically_pure_conductivity_W_per_m_K": 6.9, "conductivity_in_100_nm_grains_W_per_m_K": 3.1, "conductivity_by_axis_within_one_100_nm_grain_W_per_m_K": {"a": 3.1, "b": 2.7, "c": 3.4}, "frequency_below_which_heat_is_carried_in_100_nm_grains_cm-1": {"50%": 44, "90%": 80}, "percent_of_heat_by_the_lowest_three_branches_in_100_nm_grains": 52, "lattice_thermal_diffusivity_mm2_per_s": 5.2, "isochoric_heat_capacity_MJ_per_m3_K": 1.26, "heat_carriers": {"median_free_path_nm": 130, "median_speed_km_per_s": 1.8, "median_lifetime_ps": 63, "percent_of_heat_capacity_that_carries_half_the_heat": 1.0}, "frequency_below_which_heat_is_carried_cm-1": {"50%": 33, "90%": 65}, "percent_of_heat_by_frequency_cm-1": {"0 to 20": 19, "20 to 30": 22, "30 to 40": 24, "40 to 50": 14, "50 to 60": 9, "60 to 70": 5, "70 to 80": 3, "80 to 90": 2, "over 90": 3}, "percent_of_heat_by_branch": {"1": 23, "2": 27, "3": 22, "4": 4, "5": 4, "6": 3, "7 to 48": 17}, "modes_that_carry_the_most_heat": [{"branch": 3, "at": "q = (0, 0, 1/9)", "equivalent_wavevectors": 2, "frequency_cm-1": 24, "speed_km_per_s": 4.5, "lifetime_ps": 200, "percent_of_heat": 3.8}, {"branch": 3, "at": "q = (1/7, 0, 0)", "equivalent_wavevectors": 2, "frequency_cm-1": 22, "speed_km_per_s": 4.0, "lifetime_ps": 160, "percent_of_heat": 2.8}, {"branch": 3, "at": "q = (0, 1/7, 1/9)", "equivalent_wavevectors": 4, "frequency_cm-1": 33, "speed_km_per_s": 3.9, "lifetime_ps": 86, "percent_of_heat": 2.6}, {"branch": 3, "at": "q = (1/7, 0, 1/9)", "equivalent_wavevectors": 4, "frequency_cm-1": 30, "speed_km_per_s": 3.9, "lifetime_ps": 90, "percent_of_heat": 2.5}, {"branch": 3, "at": "q = (0, 1/7, 0)", "equivalent_wavevectors": 2, "frequency_cm-1": 26, "speed_km_per_s": 4.0, "lifetime_ps": 100, "percent_of_heat": 2.1}, {"branch": 2, "at": "q = (1/7, 1/7, 1/9)", "equivalent_wavevectors": 8, "frequency_cm-1": 19, "speed_km_per_s": 2.1, "lifetime_ps": 140, "percent_of_heat": 2.1}, {"branch": 3, "at": "q = (1/7, 1/7, 0)", "equivalent_wavevectors": 4, "frequency_cm-1": 33, "speed_km_per_s": 3.7, "lifetime_ps": 75, "percent_of_heat": 2.0}, {"branch": 2, "at": "q = (0, 1/7, 1/9)", "equivalent_wavevectors": 4, "frequency_cm-1": 17, "speed_km_per_s": 2.4, "lifetime_ps": 180, "percent_of_heat": 2.0}], "heat_capacity_weighted_anharmonic_linewidth_percent_of_frequency": 0.98, "cubic_forces_at_classical_thermal_displacements_percent_of_harmonic": 22, "four_phonon_percent_of_heat_carrying_phonons_scattering": 16, "tunnelling_percent_of_conductivity": 1}, "structure": {"cell": {"a": 8.837, "b": 7.648, "c": 7.172}, "sites": [["Mg", "2a", 0, 0.1335, 0], ["Mg", "2a", 0, 0.8259, 0.4546], ["Mg", "4b", 0.2308, 0.6783, 0.0009], ["Te", "2a", 0, 0.1581, 0.6114], ["Te", "4b", 0.2481, 0.3301, 0.1127], ["S", "2a", 0, 0.8285, 0.1112]], "relaxed_in": "r²SCAN+rVV10", "starting_structure": "a calculated one from the Alexandria database"}, "ground_state": {"method": "r²SCAN+rVV10", "program": "dft", "energy_above_hull_meV_per_atom": 28, "magnetic_order": "none"}, "notes_on_the_results": {"notes": ["The conductivity would be 21% higher without four-phonon scattering, and 1% lower in the relaxation-time approximation.", "Our own correction for the longest sound waves, which phono3py's mesh samples poorly, gives 13% of the conductivity.", "By the fitted force constants, the lowest optical mode at Γ is 42 cm⁻¹, moving the atoms mostly along a, with 85% of its kinetic energy on Te (85% on Te2) and 15% on Mg; and the lowest mode of the waves that double the cell, at q = (0, 1/2, 0), is 30 cm⁻¹, moving the atoms mostly along a, with 79% of its kinetic energy on Te (62% on Te2 and 17% on Te1) and 17% on Mg. Under 40 cm⁻¹ the fit can be off by tens of cm⁻¹, and can hide a weak instability.", "A separate calculation of its harmonic spectrum, by frozen waves, found no imaginary mode at its own wavevectors.", "The remaining notes are on the crystal's structure and ground state.", "Learned potentials relaxed some other structures of this formula and put them higher, and DFT didn't calculate them, so one may still be lower."]}, "run_times": {"this_property": ["Drawing of randomly displaced supercells: 2 s on 4 vCPUs (AMD EPYC).", "r²SCAN+rVV10 single point, 90 runs: from 9 s (64 atoms, 3 k-points) to 60 s (80 atoms, 9 k-points) on 16 vCPUs (AMD EPYC), summing to 33 min.", "r²SCAN DFPT permittivity and Born charges with their ground state (16 atoms, 24 k-points, further k-points of its own for the field's response): 40 s on 16 vCPUs (AMD EPYC).", "phono3py and FourPhonon, phonon Boltzmann transport with three-phonon scattering and randomly sampled four-phonon processes, after a fit of force constants to given forces (16 atoms, 441 three-phonon q-points): 3.0 min on 16 vCPUs (Intel Xeon).", "Together these used 9.8 vCPU-hours."]}}